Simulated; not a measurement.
{"step": "(CH3)2NNH2* → CH3N(CH2)NH2* + H*", "covered_by": "(MeCp)*, 3 in the cell, or 1.9 a nm²", "abbreviations": {"MeCp": "methylcyclopentadienyl, C6H7"}, "face": "Ir(111)", "about": "Part of a network of reactions for the thermal atomic layer deposition of Ir on itself. The slab was cut from the crystal at rev-vdW-DF2's lattice (a = 3.859 Å), and is 11.1 Å thick, with its lowest 67% of atoms held. In rev-vdW-DF2's tests of this slab with Cl, CO and an adatom, a finer k-mesh than the energies' moved an energy of adsorption by up to 0.02 eV (1.0%), a wider cell (where the site was the same) by 0.05 eV (2.3%), and more held layers by 0.06 eV (2.9%), where the percentages are of those energies' mean size.", "method": "Plane-wave PAW DFT in our DFT code. rev-vdW-DF2 made the structures and vibrations, from starts that learned potentials proposed, and r²SCAN+rVV10, optB88-vdW and RPBE are single points on those structures. optB88-vdW is close kin to rev-vdW-DF2, so their agreement shows little. RPBE has no dispersion, so it binds large fragments too weakly, to the slab and to each other. A star marks what is adsorbed. Energies are electronic, with no zero-point energy unless they say so. PET-MAD ran with D3 dispersion. The slab is Ir150, with its lowest 100 atoms held, in a cell of 1.61 nm² by 27.5 Å, with a dipole correction. Its k-mesh is 2×2 shifted for structures and 3×3 shifted for energies, which are extrapolated from a Gaussian smearing of 0.2 eV. Each energy had a search for lower electronic states. rev-vdW-DF2's also tested for a magnet, and the other methods have spin only where it found one. In a bond or a structure the slab's atoms are marked (s) and the layer's (l), and z is from the slab's highest atom under the layer alone. Atoms count as bonded within 1.22 times the sum of their covalent radii plus 0.1 Å, and hollows of different stacking aren't told apart. Wavenumbers are with the slab held still, so by the reduced mass the stretch of a bond to one of its atoms is too low, by up to about half where that atom is much the lighter. The layer is held still too, so the stretch of a heavy atom's bond to one of its light atoms can be several times too low. The layer's copies are spectators, and whatever the equation names is added to them. Every structure has that same count, which stay whole on the slab but are arranged anew, and its energy is taken against the layer alone, as its own search arranged it, which needn't be the lowest way. What is added can squeeze the spectators into the rest of a small cell, which can cost more than on a wide face at this coverage. Only a metal atom that is added, bare or in a complex, may bond to spectators, and not if one of its ligands is their like. Any other bond to one counts as another species, and so as another step. Whether such a layer would form, or last at a process's temperature, isn't tested here. Each reactant and product is at its lowest found, in a cell of its own with the whole layer.", "the_layer_alone_in_rev-vdW-DF2": {"copies_by_their_bonds": {"C to 1 Ir (×5)": 3}}, "search": "The learned potential PET-MAD began 18 scans and 40 guesses with the bonds half made, tried tops in 112 further arrangements of the spectators, and refined the lowest. DFT tried 3 of its lowest paths, and a lower one may exist. Moves between sites, of the spectators too, are taken to be faster than the step.", "known_errors": ["Against 15 barriers of small molecules on Ru, Rh, Ir and NiAl, derived from measurements (three are those of functionals that match molecular beams, one of them RPBE), the mean absolute error was 0.41 eV (46% of the mean size) in rev-vdW-DF2, 0.50 (55%) in r²SCAN+rVV10, 0.35 (39%) in optB88-vdW and 0.16 (18%) in RPBE. On average rev-vdW-DF2 put the 7 from the gas 0.56 eV (77%) too low, the 5 splittings on the surface 0.29 eV (31%) too low and the 3 recombinations 0.28 eV (22%) too high. In rev-vdW-DF2, 29 differences between them of over 0.2 eV (0.87 on average) were 58% off, and 86% had the right sign. So rev-vdW-DF2 missed our pass mark (0.2 eV and 25%, with differences under 50% off and 85% right in sign). RPBE met it. Trends between faces are barely tested. No measured case had a halogen, a precursor or a large ligand, or was on Mo or a silicide.", "That check is of clean faces. Among spectators only two values were checked, water's binding among O on Ru and CO's barrier to burning among O on Rh (with 0.44 of a layer, against the measured 0.5), and the mean absolute error was 0.18 eV (20% of the mean size) in rev-vdW-DF2, 0.33 (37%) in r²SCAN+rVV10, 0.18 (21%) in optB88-vdW and 0.27 (30%) in RPBE. These are too few for a pass.", "A lower arrangement may exist. A fragment that is no step's reactant has seldom had such a start.", "Of 161 random states and tops on covered faces, a search twice as long from another seed found one lower by over 0.1 eV for 29 (18%), by 1.12 eV at most, and only a higher one for 25. It found one for 1 of the 2 that had none.", "In 14 random cases with no spin in the narrower cells, VASP's r²SCAN+rVV10 gave the saddles' heights over their two ends within 0.008 eV of this program's on average (1.0% of their mean size), and 0.04 eV at worst."], "outcome": "The top is a saddle that was converged on DFT's forces, with a negative curvature along its mode. DFT relaxations from its two sides gave the structures before and after it. Those could stop at 0.05 eV/Å, so either may be a shelf and no true minimum.", "top_above_the_reactants_eV": {"covered": {"rev-vdW-DF2": 0.81, "r²SCAN+rVV10": 0.75, "optB88-vdW": 0.92, "RPBE": 1.11, "range": "0.36 eV, 40% of their mean size (0.17 eV without RPBE)"}, "clean": {"rev-vdW-DF2": 0.74, "r²SCAN+rVV10": 0.77, "optB88-vdW": 0.8, "RPBE": 0.68}}, "top_above_the_free_molecule_eV": {"covered": {"rev-vdW-DF2": -0.53, "r²SCAN+rVV10": -0.82, "optB88-vdW": -0.51, "RPBE": 1.11, "range": "1.93 eV, 260% of their mean size (0.31 eV without RPBE)", "signs": "differ, but only by RPBE's"}, "clean": {"rev-vdW-DF2": -1.11, "r²SCAN+rVV10": -1.43, "optB88-vdW": -1.03, "RPBE": 0.22}}, "rise_of_the_top_from_the_clean_face_eV": {"rev-vdW-DF2": 0.58, "r²SCAN+rVV10": 0.61, "optB88-vdW": 0.52, "RPBE": 0.9, "range": "0.38 eV, 58% of their mean size (0.09 eV without RPBE)", "signs": "agree"}, "rates": {"about": "By transition-state theory, at kT/h over the highest in free energy of the top and the two sides, with no tunnelling, diffusion or count of equivalent paths. Where two fragments meet, a constant is per site, and is to be multiplied by both coverages. The adsorbate's atoms vibrate harmonically on a rigid slab, with imaginary modes and those under 50 cm⁻¹ raised to that, which understates the entropy of what is loosely bound. They leave out the layer's own vibrations and the entropy of its arrangements. The products apart have no energy here, so no rise to them is counted.", "°C": [200, 300, 400], "forward": {"rev-vdW-DF2_zero_point_change_to_the_top_eV": -0.13, "rev-vdW-DF2_prefactor_over_the_top_at_300_°C_per_s": "1.6e+12", "log10_rate_constant_per_s": {"rev-vdW-DF2": [4.9, 6.2, 7.1], "r²SCAN+rVV10": [5.5, 6.7, 7.6], "optB88-vdW": [3.7, 5.2, 6.3], "RPBE": [1.7, 3.6, 4.9], "range": [3.8, 3.1, 2.7], "range_without_RPBE": [1.8, 1.5, 1.3]}}, "from_the_gas": {"about": "Of an ideal gas that is trapped at every collision, and then either leaves or takes this step, on 15 sites a nm². It assumes a free way to where the path begins, which may be a ready hole in the layer, so the real chance may be orders of magnitude lower.", "collisions_per_site_and_s_at_10_Pa": [10000.0, 9500.0, 8700.0], "log10_chance_per_collision_if_the_way_in_is_free": {"rev-vdW-DF2": [0.0, -0.3, -0.8], "r²SCAN+rVV10": [0.0, 0.0, 0.0], "optB88-vdW": [-0.1, -0.4, -0.9], "RPBE": [-16.5, -14.5, -13.0], "range": [16.5, 14.5, 13.0], "range_without_RPBE": [0.1, 0.4, 0.9]}}}, "in_rev-vdW-DF2": {"apart": {"(CH3)2NNH2*": "N to 1 Ir", "H*": "H to 1 Ir"}, "along_the_path": {"before": {"eV_against_the_top_on_the_structures_mesh": -0.82, "parting_C1–H2_Å": 1.12, "bonded": "N to 1 Ir"}, "top": {"eV_against_the_top_on_the_structures_mesh": 0.0, "parting_C1–H2_Å": 1.53, "bonded": "C to 1 Ir; H to 1 Ir; N to 1 Ir"}, "after": {"eV_against_the_top_on_the_structures_mesh": -0.65, "parting_C1–H2_Å": 2.49, "bonded": "C to 1 Ir; H to 3 Ir; N to 1 Ir"}}, "at_the_top": {"bonds_to_the_slab_Å": {"C1–Ir(s)": [2.4], "H2–Ir(s)": [1.63], "N10–Ir(s)": [2.17]}, "own_bonds_Å": {"C1–N5": 1.43, "N5–C6": 1.45, "N5–N10": 1.45}, "bader_charge_e": 0.21, "bader_charges_e": {"C1": 0.26, "N5": -0.69, "C6": 0.31, "N10": -0.65}, "work_function_eV": {"the_layer_alone": 4.01, "with_it": 3.51}, "wavenumbers_cm-1": "820i 91 101 130 163 239 286 361 391 421 464 587 634 766 798 966 1015 1085 1098 1122 1133 1243 1345 1378 1394 1416 1418 1545 2013 2700 2961 2967 3022 3024 3247 3351", "to_the_nearest_spectators_Å": ["H4–H(l) 2.12", "H2–H(l) 2.17", "H7–H(l) 2.37"], "structure_Å": "C1 0.00 0.00 2.30; H2 -0.66 -1.03 1.37; H3 0.22 -0.83 2.99; H4 0.91 0.60 2.15; N5 -1.05 0.79 2.85; C6 -2.29 0.09 3.13; H7 -2.78 -0.27 2.19; H8 -2.06 -0.76 3.78; H9 -2.99 0.76 3.66; N10 -1.29 1.97 2.04; H11 -2.14 2.43 2.39; H12 -0.50 2.62 2.19; Ir(s) -0.07 -0.47 -0.04; Ir(s) -1.45 1.89 -0.12; H(l) 2.90 0.39 2.83; H(l) -0.19 -2.89 2.39; H(l) -4.93 -1.12 2.75"}}, "notes": ["Some of the clean face's values are from a cell of another width."], "doubts": ["The barrier to getting through the layer from the gas has no estimate here, and may be what limits this step."], "run_times": ["a search for a fragment's layers with the learned potential PET-MAD (241 atoms): 2,875 s on 16 vCPUs (AMD EPYC).", "anneals by molecular dynamics, and relaxations with a learned potential, and not DFT (189 atoms): 151 s on one shared H100.", "relaxations with a learned potential, and not DFT (189 atoms): 2 s on one shared H100.", "rev-vdW-DF2 relaxation of a slab in our DFT code, 4 runs (189 atoms): 233 to 504 s each on 16 vCPUs (AMD EPYC).", "a run of our DFT code that needed more memory, 2 runs (189 atoms): 253 to 425 s each on 16 vCPUs (AMD EPYC).", "rev-vdW-DF2 single point on a slab in our DFT code, with a search for lower electronic states, 3 runs (189 to 201 atoms): 686 to 916 s each on 32 vCPUs (AMD EPYC).", "a search for a fragment's poses with the learned potential PET-MAD (162 atoms): 706 s on 16 vCPUs (Intel Xeon).", "a search for a step's saddles with the learned potential PET-MAD, 2 runs (162 to 201 atoms): 1,643 to 2,490 s each on 16 vCPUs (AMD EPYC).", "a search for a fragment's poses among spectators with the learned potential PET-MAD (201 atoms): 790 s on 16 vCPUs (AMD EPYC).", "rev-vdW-DF2 search for a saddle and its ends in our DFT code, with the learned potential PET-MAD choosing the steps (201 atoms): 3,265 s on 16 vCPUs (Intel Xeon).", "r²SCAN+rVV10 single point on a slab in our DFT code, with a search for lower electronic states (189 atoms): 792 s on 16 vCPUs (AMD EPYC).", "optB88-vdW single point on a slab in our DFT code, with a search for lower electronic states (189 atoms): 238 s on 16 vCPUs (AMD EPYC).", "RPBE single point on a slab in our DFT code, with a search for lower electronic states (189 atoms): 256 s on 16 vCPUs (AMD EPYC).", "rev-vdW-DF2 single point on a slab in our DFT code, with a search for lower electronic states (189 atoms): 169 s on 16 vCPUs (AMD EPYC).", "r²SCAN+rVV10 single point on a slab in our DFT code, with a search for lower electronic states (201 atoms): 360 s on 32 vCPUs (AMD EPYC).", "optB88-vdW single point on a slab in our DFT code, with a search for lower electronic states (201 atoms): 122 s on 32 vCPUs (AMD EPYC).", "RPBE single point on a slab in our DFT code, with a search for lower electronic states (201 atoms): 155 s on 32 vCPUs (AMD EPYC).", "rev-vdW-DF2 force constants of an adsorbate by finite differences in our DFT code, 2 runs (201 atoms): 2,093 to 2,441 s each on 16 vCPUs (AMD EPYC)."]}